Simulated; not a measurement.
{"formula": "SnGe3O8", "space_group": "Immm", "property": "surface energy and band edges", "of": {"face": "(0 0 1)", "termination": "2 O, with SnGe3O4 at 1.20 Å beneath it as cut"}, "method": {"name": "r²SCAN on a slab, with HSE06 for the band edges that are marked so", "program": "dft", "known_error": "In our tests on ten faces, ionisation energies were on average 0.4 eV off in HSE06 and 0.8 in r²SCAN, and up to 1.1 and 1.7 too low (MgO), and seven faces' affinities 0.3 and 0.4 eV off on average, and up to 0.9 and 1.2; the surface energy is untested."}, "notes": ["The band edges are the crystal's own, and leave out the face's states in the gap.", "The cut breaks 5.3 Ge–O (2.00 Å) and 5.3 Sn–O (2.02 Å) bonds per nm², for the two new faces together.", "The slab is bare and stoichiometric. A learned potential (PET-OMat) chose its cut and starting positions, from which r²SCAN relaxed it, with its middle held. A reconstruction may have been missed.", "The values leave out spin–orbit coupling.", "The remaining notes are on the crystal's structure and ground state.", "The gap of an oxide of Zn, Cd, In or tetravalent Sn in r²SCAN is often half the real one."], "caution": "Some of these results are doubtful; see the notes after them.", "structure": {"cell": {"a": 5.914, "b": 6.322, "c": 6.424}, "sites": [["Sn", "2a", 0, 0, 0], ["Ge", "2b", 0, 0.5, 0.5], ["Ge", "4f", 0.2527, 0.5, 0], ["O", "4i", 0, 0, 0.3144], ["O", "4j", 0.5, 0, 0.3107], ["O", "8n", 0.2667, 0.1998, 0]], "relaxed_in": "r²SCAN", "starting_structure": "an ordered model of a disordered alloy, made by putting other elements into a structure from the Materials Project or the Crystallography Open Database and relaxing it with the learned potential PET-OMat", "slab": {"atoms": 72, "thickness_A": 19.3, "surface_cell": {"a": 5.91, "b": 6.32, "gamma": 90.0}}}, "values": {"surface_energy_J_per_m2": 1.16, "ionisation_energy_eV": 7.96, "electron_affinity_eV": 5.86, "ionisation_energy_hse06_eV": 8.89, "electron_affinity_hse06_eV": 5.61, "gap_at_face_eV": 1.68, "filled_surface_states_above_valence_top_eV": 0.42, "tensile_surface_stress_averaged_over_directions_N_per_m": 1.1, "outer_atoms_move_out_from_slab_middle_A": {"O": {"least": -0.03, "greatest": 0.11}}}, "ground_state": {"method": "r²SCAN", "program": "dft", "energy_above_hull_meV_per_atom": 42, "magnetic_order": "none"}, "notes_on_the_results": {"notes": ["The surface stress isn't converged with thickness: a thinner slab gives 1.7 N/m."]}, "run_times": {"this_property": ["The learned potential PET-OMat, first guess at the structure, which DFT may not use (12 atoms): 9 s on 4 vCPUs (Intel Xeon).", "The learned potential PET-OMat, screening and relaxations of candidate slabs, 3 runs (at most 128 atoms): from 67 s (1 face) to 7.9 min (13 faces) on 16 vCPUs (AMD EPYC), summing to 11 min.", "r²SCAN relaxation in a fixed cell (48 atoms, 9 k-points, cell with vacuum, 6 steps): 34 s on 4 vCPUs (Intel Xeon Platinum 8488C).", "r²SCAN relaxation in a fixed cell, 5 runs (9 k-points, cell with vacuum): from 15 s (36 atoms, 5 steps) to 29 s (72 atoms, 6 steps) on 16 vCPUs (AMD EPYC), summing to 1.7 min.", "r²SCAN single point, 8 runs: from 6 s (12 atoms, 96 k-points) to 40 s (48 atoms, 16 k-points, cell with vacuum) on 4 vCPUs, summing to 2.9 min.", "r²SCAN single point, 5 runs (16 k-points, cell with vacuum): from 17 s (48 atoms) to 29 s (72 atoms) on 16 vCPUs (AMD EPYC), summing to 2.0 min.", "r²SCAN single point with band energies, 3 runs (16 k-points, cell with vacuum): from 45 s (60 atoms, bands at 24 k-points) to 55 s (72 atoms, bands at 22 k-points) on 16 vCPUs (AMD EPYC), summing to 2.5 min.", "r²SCAN single point with band energies, 2 runs (12 atoms, bands at 1 k-point): 7 s (108 k-points) and 7 s (4×4×4 k-mesh) on 4 vCPUs (AMD EPYC).", "HSE06 single point (12 atoms, 108 k-points): 10 s on 16 vCPUs (AMD EPYC).", "HSE06 single point, 3 runs (cell with vacuum): from 3.0 min (36 atoms, 9 k-points) to 3.4 min (48 atoms, 6 k-points) on 16 vCPUs (AMD EPYC), summing to 9.7 min.", "Together these used 7.5 vCPU-hours.", "These runs were for 3 cuts of its faces together."]}}